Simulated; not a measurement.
{"material": "amorphous SiO₂/largely crystalline HfO₂ with an oxide layer of 75% W and 25% Pb", "family": "dipole layers between amorphous silica and largely crystalline hafnia", "design": {"dopant": "Pb", "codopant": "W", "share": 75}, "added_cations_1e14_per_cm2": {"Pb": 1.81, "W": 5.44}, "method": "Learned potentials made this structure. NEP89 quenched the two films, and PET-MAD relaxed them, and then, with every mass set to 25 u, melted the middle of the stack at 5000 K, held it at 3200 K for 4.5 ps, cooled it to 1400 K in 9 ps and then to 100 K, and relaxed it. r²SCAN at 500 eV (PAW, Γ point, dipole correction) then relaxed it for up to 12 steps, towards 0.12 eV/Å. Atoms tagged 0 stayed where the potentials put them, and those tagged 2 moved as one body. The undoped stacks' and crystalline oxides' values were calculated beforehand in the DFT code, with the same PAW files. A threshold shift is the vacuum step of a blank, which is the same stack with a layer of HfO₂, less this stack's.", "check_against_measurements": "This method missed its check: for six elements, differences between mean shifts were 0.32 V off, where 0.25 was allowed and predicting no change gives 0.44. That supports a large change's direction, and not its size. The other quantities are unchecked. No measured shift was compared for Pb. No measured shift was compared for W.", "limits": "There is no silicon channel, gate metal or fixed charge, and the layer was put at the interface by hand. The potentials have no explicit long-range electrostatics. PET-MAD's energies favour large dipoles more than r²SCAN's do, so it probably exaggerates differences between layers. The slab's free faces can set its gap. The melt's height is fixed by an assumed volume for each oxide, which the added thickness mostly repeats.", "note": "This is one small glass. Its step scatters from glass to glass by 0.6 to 1.2 V, depending on the layer, so only the mean of many is a prediction. A state's shares are as the DFT code divides it among the atoms, and another division would give other shares.", "zero_of_the_shifts": "The blank only adds HfO₂ to HfO₂, which should shift nothing, yet its vacuum step lies 0.26 ± 0.05 V from that of the stack with no layer, for an unknown cause. So the zero of these shifts is unsure by about that much, and those from the blank were mostly more negative than the measured ones.", "threshold_shift_of_all_cells_V": {"mean": -0.523, "standard_error": 0.065, "cells": 128, "mean_from_the_stack_with_no_layer": -0.258}, "r2SCAN": {"vacuum_step_hafnia_less_silica_eV": -1.535, "slab_gap_eV": 2.659, "highest_filled_state_shares": {"O": 0.91, "Si": 0.01, "Hf": 0.04, "W": 0.0, "Pb": 0.04}, "lowest_empty_state_shares": {"O": 0.39, "Si": 0.01, "Hf": 0.04, "W": 0.56, "Pb": 0.0}, "threshold_shift_V": 0.39, "largest_force_left_eV_per_angstrom": 0.116, "dopants": {"Pb": {"effective_coordination_number": 2.96, "oxygen_bond_angstrom": 2.29, "share_of_its_oxygens_on_Si": 0.33, "share_of_its_oxygens_on_Hf": 0.33}, "W": {"effective_coordination_number": 4.66, "oxygen_bond_angstrom": 1.851, "share_of_its_oxygens_on_Si": 0.17, "share_of_its_oxygens_on_Hf": 0.62}}, "Si_O_Si_bridges": 44, "oxygens_on_one_Si": 8, "O_O_bonds": 0}, "structure_from_the_learned_potentials": {"cell_angstrom": [10.5, 10.5, 30.0], "elements": "O O O O O O O O O Si O O Si Si O Si Si Si O O O O O O O Si O O O O O Si O O O O O O O O O O Si Si Si O Si O O O Si O O O Si Si O O Si Si Si O Si O Si Si O O Si O Si Si O Hf O O Hf Hf Hf O O Hf Hf O O O O Hf O O O O Hf Hf Hf Hf Hf O O O O Hf Hf O O O Hf O Hf O O O Hf Hf O O Hf O O Hf O Hf O O O Hf Hf O O O O O O Hf O O O O O O O O O O O W O O W O O O O Pb O W W O W Pb O O O O O O O O O O W O", "tags": "0110111011010100010100100010011100100001110011011111110100010000010011112111221212211112112211111122211222221222112122222212122111112212221211111111111111111111111111111111", "positions_angstrom": [[2.528, 2.356, 7.596], [2.528, 7.66, 10.777], [4.716, 1.94, 12.474], [9.384, 2.866, 5.324], [2.092, 1.14, 11.804], [0.327, 6.113, 11.625], [10.042, 0.188, 10.658], [5.701, 1.542, 7.982], [3.908, 2.07, 10.018], [2.467, 8.487, 9.371], [9.777, 0.232, 5.593], [9.727, 8.053, 10.116], [1.121, 2.605, 8.37], [6.209, 1.431, 12.03], [4.651, 5.591, 5.054], [5.046, 5.304, 8.208], [5.757, 1.38, 6.369], [10.197, 9.488, 9.519], [10.267, 6.33, 7.409], [7.544, 1.881, 12.893], [6.161, 8.542, 7.711], [0.676, 4.146, 8.214], [3.98, 8.921, 12.424], [8.3, 8.687, 6.042], [2.06, 7.514, 8.194], [2.782, 2.344, 5.978], [2.779, 3.706, 11.87], [6.246, 7.569, 5.268], [6.214, 5.723, 7.176], [8.849, 8.486, 13.113], [1.323, 9.62, 9.359], [9.551, 6.534, 10.774], [2.756, 3.814, 5.29], [6.211, 10.37, 5.894], [6.446, 1.937, 10.494], [10.495, 1.789, 7.529], [9.468, 9.701, 8.048], [2.093, 6.323, 5.885], [4.251, 1.66, 5.756], [3.912, 9.108, 9.003], [0.953, 2.286, 9.91], [5.932, 8.515, 10.461], [6.706, 8.83, 6.214], [8.045, 3.649, 5.91], [2.556, 8.15, 12.313], [5.198, 4.99, 19.352], [3.29, 5.213, 5.872], [6.289, 7.814, 12.969], [10.169, 2.231, 12.249], [4.84, 6.635, 9.096], [3.355, 2.255, 11.565], [5.486, 3.99, 9.056], [6.219, 10.336, 12.21], [8.19, 6.481, 11.692], [1.117, 7.121, 6.923], [9.072, 1.81, 13.404], [1.428, 1.684, 5.329], [7.371, 4.934, 5.082], [9.78, 4.975, 8.175], [0.588, 1.361, 11.164], [6.162, 5.963, 5.571], [6.855, 2.518, 5.933], [9.676, 9.382, 6.477], [8.59, 4.231, 7.35], [10.389, 1.69, 5.897], [5.271, 8.204, 9.022], [3.717, 4.89, 7.403], [0.492, 8.458, 6.232], [5.568, 8.892, 12.002], [9.22, 5.444, 9.603], [5.363, 2.388, 9.345], [7.789, 7.209, 13.073], [3.531, 9.103, 24.946], [10.436, 4.211, 18.782], [0.158, 2.81, 20.319], [5.291, 10.262, 19.846], [1.782, 2.702, 24.516], [1.783, 7.951, 24.514], [8.848, 1.697, 20.734], [7.034, 6.662, 24.882], [3.411, 2.693, 20.425], [3.531, 5.287, 23.415], [5.282, 7.95, 24.514], [6.741, 5.462, 17.426], [2.054, 0.306, 19.224], [1.278, 8.349, 19.93], [1.133, 8.246, 17.198], [0.036, 0.038, 23.415], [3.469, 7.024, 19.036], [2.032, 4.576, 19.177], [0.03, 3.853, 24.939], [5.281, 9.418, 23.126], [1.669, 1.452, 20.817], [5.156, 1.592, 20.697], [5.056, 6.534, 20.819], [8.255, 6.154, 16.355], [6.93, 3.708, 18.733], [6.96, 5.8, 21.337], [0.033, 6.664, 24.882], [3.534, 1.413, 24.888], [1.783, 4.167, 23.124], [4.891, 6.452, 17.694], [3.397, 9.297, 19.744], [8.784, 9.422, 23.122], [1.784, 1.44, 22.934], [8.786, 6.692, 22.928], [8.782, 2.7, 24.509], [0.033, 9.105, 24.94], [7.179, 9.343, 19.511], [7.029, 3.851, 24.935], [5.279, 1.439, 22.928], [7.033, 1.412, 24.879], [8.838, 6.271, 20.808], [1.925, 6.471, 20.58], [5.282, 6.69, 22.931], [3.98, 4.722, 17.176], [5.28, 2.701, 24.509], [8.782, 4.17, 23.121], [8.788, 1.442, 22.926], [0.032, 5.286, 23.414], [1.785, 6.689, 22.931], [7.032, 0.035, 23.413], [10.452, 0.446, 21.303], [3.532, 3.854, 24.942], [10.319, 7.666, 14.903], [7.031, 5.287, 23.414], [3.532, 0.036, 23.42], [0.154, 5.553, 21.353], [9.683, 0.335, 13.878], [5.228, 2.511, 18.771], [3.475, 5.39, 21.341], [3.409, 0.272, 21.335], [1.785, 9.415, 23.122], [8.784, 7.954, 24.51], [7.518, 0.107, 21.037], [3.532, 6.662, 24.886], [0.033, 1.412, 24.886], [5.28, 4.168, 23.12], [3.618, 8.003, 21.24], [7.033, 9.103, 24.939], [0.13, 6.308, 19.055], [2.85, 2.405, 17.624], [8.579, 2.286, 18.743], [8.586, 4.713, 19.57], [8.769, 8.071, 20.014], [1.858, 7.392, 15.522], [1.32, 5.79, 15.791], [6.042, 7.785, 16.414], [10.454, 9.151, 13.823], [0.224, 2.656, 17.385], [7.231, 2.895, 16.805], [7.898, 6.312, 14.406], [3.494, 7.297, 16.226], [1.133, 4.612, 12.999], [1.093, 8.988, 12.39], [8.977, 2.414, 16.616], [5.553, 9.517, 16.661], [9.228, 2.754, 14.727], [3.579, 3.627, 18.596], [1.426, 0.616, 17.076], [6.936, 2.674, 20.713], [5.383, 10.395, 15.208], [5.993, 7.721, 19.343], [9.834, 9.922, 18.669], [4.032, 9.554, 17.627], [9.338, 4.622, 16.962], [1.461, 9.407, 14.889], [2.381, 7.161, 13.621], [8.998, 7.643, 17.407], [9.087, 0.714, 16.43], [10.38, 8.25, 18.555], [6.92, 10.148, 17.679]]}, "structure_after_r2SCAN": {"cell_angstrom": [10.5, 10.5, 30.0], "elements": "O O O O O O O O O Si O O Si Si O Si Si Si O O O O O O O Si O O O O O Si O O O O O O O O O O Si Si Si O Si O O O Si O O O Si Si O O Si Si Si O Si O Si Si O O Si O Si Si O Hf O O Hf Hf Hf O O Hf Hf O O O O Hf O O O O Hf Hf Hf Hf Hf O O O O Hf Hf O O O Hf O Hf O O O Hf Hf O O Hf O O Hf O Hf O O O Hf Hf O O O O O O Hf O O O O O O O O O O O W O O W O O O O Pb O W W O W Pb O O O O O O O O O O W O", "tags": "0110111011010100010100100010011100100001110011011111110100010000010011112111221212211112112211111122211222221222112122222212122111112212221211111111111111111111111111111111", "positions_angstrom": [[2.528, 2.356, 7.596], [2.576, 7.726, 10.765], [4.775, 1.986, 12.466], [9.384, 2.866, 5.324], [2.138, 1.157, 11.824], [0.353, 6.121, 11.625], [10.09, 0.223, 10.642], [5.701, 1.542, 7.982], [3.947, 2.064, 10.028], [2.483, 8.517, 9.337], [9.777, 0.232, 5.593], [9.825, 8.068, 10.088], [1.121, 2.605, 8.37], [6.28, 1.518, 12.011], [4.651, 5.591, 5.054], [5.046, 5.304, 8.208], [5.757, 1.38, 6.369], [10.236, 9.521, 9.5], [10.267, 6.33, 7.409], [7.611, 2.021, 12.849], [6.161, 8.542, 7.711], [0.676, 4.146, 8.214], [4.027, 9.084, 12.36], [8.3, 8.687, 6.042], [2.06, 7.514, 8.194], [2.782, 2.344, 5.978], [2.813, 3.719, 11.882], [6.246, 7.569, 5.268], [6.214, 5.723, 7.176], [8.911, 8.631, 13.044], [1.358, 9.67, 9.312], [9.603, 6.561, 10.742], [2.756, 3.814, 5.29], [6.211, 10.37, 5.894], [6.498, 2.003, 10.47], [10.495, 1.789, 7.529], [9.468, 9.701, 8.048], [2.093, 6.323, 5.885], [4.251, 1.66, 5.756], [3.923, 9.122, 8.951], [1.063, 2.281, 9.897], [5.947, 8.568, 10.423], [6.706, 8.83, 6.214], [8.045, 3.649, 5.91], [2.611, 8.29, 12.271], [5.632, 5.561, 19.089], [3.29, 5.213, 5.872], [6.334, 7.929, 12.925], [10.236, 2.355, 12.12], [4.845, 6.638, 9.1], [3.402, 2.273, 11.57], [5.486, 4.001, 9.055], [6.327, 10.418, 12.137], [8.224, 6.601, 11.622], [1.117, 7.121, 6.923], [9.158, 1.996, 13.294], [1.428, 1.684, 5.329], [7.371, 4.934, 5.082], [9.78, 4.975, 8.175], [0.652, 1.388, 11.14], [6.162, 5.963, 5.571], [6.855, 2.518, 5.933], [9.676, 9.382, 6.477], [8.59, 4.231, 7.35], [10.389, 1.69, 5.897], [5.271, 8.208, 9.008], [3.717, 4.89, 7.403], [0.492, 8.458, 6.232], [5.618, 9.002, 11.948], [9.247, 5.446, 9.609], [5.387, 2.4, 9.337], [7.846, 7.354, 12.985], [4.028, 9.661, 24.659], [10.966, 4.761, 18.439], [0.67, 3.303, 19.919], [5.784, 10.846, 19.533], [2.279, 3.26, 24.229], [2.28, 8.509, 24.227], [9.338, 2.193, 20.428], [7.531, 7.22, 24.596], [3.871, 3.262, 20.155], [4.028, 5.845, 23.128], [5.78, 8.508, 24.228], [7.243, 6.058, 17.252], [2.484, 0.803, 18.922], [1.594, 8.893, 19.75], [1.441, 8.82, 17.076], [0.533, 0.596, 23.128], [3.916, 7.62, 18.75], [2.509, 5.19, 18.9], [0.527, 4.411, 24.652], [5.778, 9.976, 22.839], [2.155, 1.995, 20.519], [5.638, 2.157, 20.414], [5.562, 7.1, 20.539], [8.785, 6.666, 16.138], [7.416, 4.258, 18.457], [7.437, 6.296, 21.038], [0.53, 7.221, 24.595], [4.031, 1.971, 24.601], [2.28, 4.724, 22.837], [5.365, 7.021, 17.428], [3.932, 9.878, 19.446], [9.282, 9.979, 22.835], [2.282, 1.998, 22.647], [9.283, 7.25, 22.641], [9.279, 3.258, 24.222], [0.53, 9.663, 24.653], [7.718, 9.904, 19.206], [7.527, 4.409, 24.648], [5.776, 1.996, 22.641], [7.531, 1.969, 24.592], [9.341, 6.699, 20.543], [2.419, 7.048, 20.335], [5.779, 7.247, 22.644], [4.477, 5.276, 16.902], [5.778, 3.259, 24.222], [9.279, 4.728, 22.834], [9.285, 2.0, 22.639], [0.529, 5.844, 23.127], [2.282, 7.246, 22.644], [7.53, 0.593, 23.126], [10.955, 1.004, 21.034], [4.029, 4.412, 24.655], [10.414, 7.875, 14.91], [7.528, 5.845, 23.127], [4.029, 0.594, 23.133], [0.689, 6.057, 21.074], [9.735, 0.501, 13.764], [5.684, 3.098, 18.506], [3.968, 5.97, 21.058], [3.902, 0.833, 21.028], [2.282, 9.973, 22.835], [9.281, 8.511, 24.224], [7.98, 0.633, 20.772], [4.029, 7.22, 24.599], [0.53, 1.97, 24.599], [5.777, 4.726, 22.833], [4.085, 8.572, 20.944], [7.53, 9.661, 24.652], [0.446, 6.867, 18.799], [3.299, 2.996, 17.38], [9.004, 2.714, 18.459], [9.124, 5.107, 19.337], [9.158, 8.529, 19.889], [2.118, 7.792, 15.522], [1.641, 6.238, 16.086], [6.39, 8.358, 16.116], [10.501, 9.322, 13.746], [0.663, 3.128, 17.072], [7.643, 3.37, 16.584], [8.051, 6.496, 14.322], [3.808, 7.826, 16.008], [1.25, 4.718, 13.024], [1.115, 9.076, 12.307], [9.382, 2.806, 16.438], [5.967, 10.102, 16.373], [9.451, 3.04, 14.504], [4.06, 4.216, 18.341], [2.005, 1.162, 16.725], [7.414, 3.2, 20.428], [5.84, 10.965, 14.904], [6.44, 8.312, 19.057], [9.927, 10.454, 18.631], [4.422, 10.172, 17.313], [9.724, 5.057, 16.729], [1.545, 9.663, 14.727], [2.463, 7.354, 13.616], [9.304, 8.245, 17.296], [9.558, 1.105, 16.276], [10.68, 8.826, 18.46], [7.331, 10.718, 17.375]]}, "run_times": ["melt and quench of 2 cells with the learned potential PET-MAD, 64 runs (172 atoms): 2,232 to 5,396 s each on 4 vCPUs (AMD EPYC, Intel Xeon).", "r²SCAN relaxation, 128 runs (172 atoms): 120 to 1,000 s each on 16 vCPUs (AMD EPYC, Intel Xeon).", "HSE06 single point, 4 runs (172 atoms): 479 to 562 s each on 16 vCPUs (AMD EPYC)."]}